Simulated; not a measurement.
{"formula": "Sc3BS6", "space_group": "Cmc2_1", "property": "spin–orbit splittings at the band edges", "method": {"name": "r²SCAN with spin–orbit coupling", "program": "dft", "known_error": "In our tests on 11 semiconductors with no atom heavier than tellurium, r²SCAN's split-off energies were typically 5% under the measured ones (in Carrier and Wei, arXiv:cond-mat/0403409), while its gaps are usually too narrow, and its spin splittings have had only one test against measurement (Sakano et al., arXiv:1205.3005)."}, "notes": ["The bands, and so the gap, were made self-consistent with spin–orbit coupling, with no atom moved.", "Coordinates of k are in the reciprocal axes of the conventional cell.", "The remaining notes are on the crystal's structure and ground state.", "The gap in r²SCAN is typically 20 to 30% too narrow, by our tests."], "structure": {"cell": {"a": 10.067, "b": 12.442, "c": 5.943}, "sites": [["Sc", "4a", 0, 0.0966, 0], ["Sc", "8b", 0.1825, 0.4002, 0.1074], ["B", "4a", 0, 0.301, 0.6528], ["S", "4a", 0, 0.2912, 0.3291], ["S", "4a", 0, 0.4466, 0.7772], ["S", "8b", 0.1532, 0.237, 0.8007], ["S", "8b", 0.1637, 0.0353, 0.3029]], "relaxed_in": "r²SCAN", "starting_structure": "a calculated one from the Alexandria database"}, "values": {"r²SCAN_gap_without_the_coupling_eV": 1.74, "r²SCAN_gap_with_the_coupling_eV": 1.73, "valence_top_at": "near k = (0, 0.33, 0)", "conduction_bottom_at": "near k = (0, 1, 0.13)", "valence_spin_splitting_meV": 6, "valence_spin_splitting_coefficient_α_eV_Å": "under 0.05", "conduction_spin_splitting_meV": 0}, "ground_state": {"method": "r²SCAN", "program": "dft", "energy_above_hull_meV_per_atom": 94, "magnetic_order": "none"}, "notes_on_the_results": {"notes": ["Without the coupling, neither edge is a threefold level that lies clear of the other bands, so no split-off energy is given.", "Spins at the valence edge: the band's two branches lie 6.5 meV apart. The edge lies 0.168 Å⁻¹ from Γ, where time reversal makes them meet, and 1.7 meV higher than the band there. Near Γ they have no splitting that is linear in k, or one with a coefficient under 0.05 eV Å. The fit gives about 0.024, which is too small to be resolved here.", "Spins at the conduction edge: the band's two branches lie within 1 meV of each other. The edge lies 0.132 Å⁻¹ from the zone-boundary point k = (0, 1, 0), where time reversal makes them meet, and 6.1 meV lower than the band there. That is more than the splitting, so the edge has been moved by something else, and no linear coefficient describes it."]}, "run_times": {"this_property": ["r²SCAN+SOC single point with band energies (20 atoms, 32 k-points, with a search for the band edges over many further k-points): 72 s on 16 vCPUs (AMD EPYC)."]}}